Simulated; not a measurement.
{"formula": "Rh4IrZn", "space_group": "Pmmm", "property": "plasma frequency and Fermi velocity", "method": {"name": "r²SCAN", "program": "The DFT code and BoltzTraP2 26.3.1", "known_error": "In our tests on 28 metals, its plasma frequencies missed the measured ones by 13% in the median and were mostly too high, most of all in the magnets Fe and FeSn, at 1.7 and 2.6 times the measured."}, "notes": ["BoltzTraP2 interpolated the bands from 2795 irreducible k-points. The sums over the Fermi surface are at 300 K, without spin–orbit coupling. The plasma frequency is Drude's, unscreened. All electrons are taken to have one mean free path λ, which isn't calculated. Correlations that make electrons heavier are left out."], "structure": {"cell": {"a": 2.702, "b": 3.794, "c": 8.044}, "sites": [["Rh", "2q", 0, 0, 0.3368], ["Rh", "2t", 0.5, 0.5, 0.1676], ["Ir", "1a", 0, 0, 0], ["Zn", "1h", 0.5, 0.5, 0.5]], "relaxed_in": "r²SCAN", "starting_structure": "a calculated one from the Alexandria database"}, "values": {"plasma_frequency_eV": 5.52, "rms_fermi_velocity_1e5_m_per_s": 3.64, "resistivity_times_mean_free_path_1e-16_ohm_m2": 6.51, "lowest_plasma_frequency_eV": 4.77, "highest_plasma_frequency_eV": 6.59, "resistivity_times_mean_free_path_along_best_axis_1e-16_ohm_m2": 4.9, "resistivity_times_mean_free_path_along_worst_axis_1e-16_ohm_m2": 7.9}, "ground_state": {"method": "r²SCAN", "program": "dft", "energy_above_hull_meV_per_atom": 65, "magnetic_order": "none"}, "notes_on_the_results": {"notes": ["The plasma frequency is 6.59 eV along a, 5.01 along c and 4.77 along b, with a root mean square of 5.52. On their own k-mesh, these sums have 1.21 states per eV and atom at the Fermi level.", "The resistivity times λ is 4.90 × 10⁻¹⁶ Ω m² along a, 7.68 along c and 7.90 along b, with a harmonic mean of 6.51."]}, "run_times": {"this_property": ["r²SCAN single point with band energies, 4 runs (6 atoms, 528 k-points): from 14 s (bands at 165 k-points) to 22 s (bands at 320 k-points) on 4 vCPUs, summing to 75 s.", "r²SCAN single point with band energies, 4 runs (6 atoms, 528 k-points): from 7 s (bands at 414 k-points) to 15 s (bands at 1,397 k-points) on 16 vCPUs (AMD EPYC), summing to 48 s.", "BoltzTraP2, band interpolation and Boltzmann transport, 4 runs (6 atoms): from 8 s (9 bands, 165 irreducible k-points) to 77 s (10 bands, 2,795 irreducible k-points) on 4 vCPUs (AMD EPYC), summing to 1.9 min.", "Together these used 25 vCPU-minutes."]}}